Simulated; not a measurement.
{"formula": "BaEuPBr", "space_group": "R3m", "property": "magnetic ground state among collinear orders", "method": {"name": "r²SCAN+rVV10", "program": "dft", "known_error": "On compounds whose moments are Eu's in our tests, it told rightly whether a magnet has a net moment or is an antiferromagnet in 40 of 65, gave a net moment to 25 of the 51 antiferromagnets, and gave moments to all 6 that have no magnetic order. Its competing phases and elements may have used any of our builds. Put on one zero, their energies agreed within 0.13 meV per atom in nine of ten, but about one magnetic run in fifty ended in another state."}, "notes": ["The moments are spins alone, and a site's is that within a sphere whose radius is about 0.4 of its atom's shortest bond.", "The polarisation is averaged over about 0.1 eV.", "r²SCAN can make the volume of a compound of divalent Eu 5% too small."], "caution": "Some of these results are doubtful; see the notes after them.", "values": {"magnetic_order": "ferromagnetic", "kind_of_order_is_decided_in_this_method": false, "net_moment_μB_per_formula_unit": 7.0, "magnetisation_T": 0.63, "site_moments_μB": {"Eu": 6.81, "P": -0.07}, "list_of_orders": [{"order": "parallel spins", "energy_meV_per_magnetic_atom": 0}, {"order": "spins opposed in none of the Eu–Eu pairs at 4.47 Å and all at 7.94 Å", "energy_meV_per_magnetic_atom": 2.3}, {"order": "spins opposed in 2/3 of the Eu–Eu pairs at 4.47 Å and half at 7.94 Å", "energy_meV_per_magnetic_atom": 9.3}, {"order": "spins opposed in 2/3 of the Eu–Eu pairs at 4.47 Å and 2/3 at 7.94 Å", "energy_meV_per_magnetic_atom": 9.3}]}, "structure": {"cell": {"a": 4.468, "c": 22.509}, "sites": [["Ba", "3a", 0, 0, 0], ["Eu", "3a", 0, 0, 0.477], ["P", "3a", 0, 0, 0.746], ["Br", "3a", 0, 0, 0.2324]], "relaxed_in": "r²SCAN+rVV10", "starting_structure": "a calculated one from the Open Quantum Materials Database"}, "ground_state": {"method": "r²SCAN+rVV10", "program": "dft", "energy_above_hull_meV_per_atom": 23}, "notes_on_the_results": {"notes": ["By their coarse meshes of k-points, the list's energies can be several meV off.", "The magnetic order is undecided, since the lowest states are too close to rank with confidence. One of them has opposed spins and no net moment, and the values are for another.", "This is the lowest state found from five collinear starts. The list's distances and energies, per Eu, are from rougher runs with fewer k-points, on the structure relaxed from parallel spins. With the full k-points, and relaxed only where that promised a gain, the best other state lies 2.2 meV per Eu higher. The list leaves out further states, from +9.5 up.", "The minority spin has a gap of 1.52 eV, with the Fermi level within 0.05 eV of its upper edge. r²SCAN puts europium's filled 4f states too high, which often closes a gap, and then makes its magnetic order and spin polarisation unreliable. In that functional the crystal's electrons nearly fill whole bands, so the real one may well be a semiconductor.", "r²SCAN+rVV10 can choose the wrong magnetic order in a metal."]}}